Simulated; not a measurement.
{"formula": "Al2SiO4F2", "space_group": "Pnma", "property": "Bader charges", "method": {"name": "r²SCAN, with Bader's analysis of the density", "program": "our DFT code", "known_error": "In our tests on over 100 crystals, our DFT code's and VASP's mean charges of an element differed by 0.01 e in the median, and by about 0.3 e at most, in perchlorates, where our DFT code's match a calculation with all the electrons."}, "notes": ["A Bader charge is not an oxidation state: in a salt it's usually smaller, and in an alloy it also counts how the atoms share the space.", "Our own script averages the atoms' charges, and gives any maximum of the density on a bond between two like atoms of a non-metal or metalloid to those atoms.", "The remaining notes are on the crystal's structure and ground state.", "The gap in r²SCAN is typically 20 to 30% too narrow, by our tests."], "values": {"mean_charges_e": {"Al": 2.62, "Si": 3.33, "O": -1.69, "F": -0.91}, "mean_basin_volumes_Å3": {"Al": 3.1, "Si": 2.8, "O": 13.3, "F": 11.7}}, "structure": {"cell": {"a": 8.796, "b": 8.392, "c": 4.652}, "sites": [["Al", "8d", 0.1306, 0.0829, 0.0966], ["Si", "4c", 0.4402, 0.25, 0.8976], ["O", "4c", 0.0317, 0.25, 0.296], ["O", "4c", 0.2559, 0.25, 0.9578], ["O", "8d", 0.0108, 0.5922, 0.2107], ["F", "8d", 0.2476, 0.5569, 0.9023]], "relaxed_in": "r²SCAN", "starting_structure": "a measured one from the Crystallography Open Database"}, "ground_state": {"method": "r²SCAN", "program": "our DFT code", "energy_above_hull_meV_per_atom": 0, "magnetic_order": "none"}, "run_times": {"this_property": ["Our DFT code, r²SCAN single point with Bader charges (36 atoms, 108 k-points): 13 s on 16 vCPUs (AMD EPYC)."]}}